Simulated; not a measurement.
{"formula": "SrInGaF6", "space_group": "P312", "property": "electric field gradients and quadrupole couplings", "method": {"name": "r²SCAN", "program": "dft", "known_error": "In our tests on 74 crystals, 83 quadrupole couplings of various elements lay typically 10% from the measured ones, and within 25% four times in five, though small ones can be far off."}, "notes": ["The gradients are for atoms at rest. Vzz is the tensor's principal value of largest size. A coupling is the size of eQVzz/h, for the isotope's tabulated quadrupole moment Q (Stone, IAEA, INDC(NDS)-0833, 2021).", "Spin–orbit coupling is left out, which can move the gradients at and beside In. In our tests it moved some heavy elements' by next to nothing, and Bi's in Bi₂Se₃ by over half.", "The remaining notes are on the crystal's structure and ground state.", "The gap of a halide in r²SCAN is typically 25 to 35% too narrow, by our tests."], "values": {"sites": {"Sr": {"Vzz_1e21_V_per_m2": 9.37, "asymmetry": 0.0, "isotope": "87Sr", "quadrupole_coupling_size_MHz": 69.1, "highest_NQR_line_MHz": 11.5}, "In": {"Vzz_1e21_V_per_m2": -0.41, "asymmetry": 0.0, "isotope": "115In", "quadrupole_coupling_size_MHz": 7.74, "highest_NQR_line_MHz": 1.29}, "Ga": {"Vzz_1e21_V_per_m2": 0.79, "asymmetry": 0.0, "Vzz_axis": "along c", "isotope": "69Ga", "quadrupole_coupling_size_MHz": 3.28, "highest_NQR_line_MHz": 1.64}, "F": {"Vzz_1e21_V_per_m2": 8.56, "asymmetry": 0.24}}}, "structure": {"cell": {"a": 5.924, "c": 5.395}, "sites": [["Sr", "1a", 0, 0, 0], ["In", "1d", "1/3", "2/3", 0.5], ["Ga", "1e", "2/3", "1/3", 0], ["F", "6l", 0.3961, 0.0721, 0.8014]], "relaxed_in": "r²SCAN", "starting_structure": "a calculated one from the Alexandria database"}, "ground_state": {"method": "r²SCAN", "program": "dft", "energy_above_hull_meV_per_atom": 114, "magnetic_order": "none"}, "notes_on_the_results": {"notes": ["By Löwdin's projections, Ga's p orbital along the axis of Vzz holds 0.36 electrons, and the two across it 0.38 each on average. These counts move charge from anions to cations, so they compare only between sites with like neighbours, and to about 0.03 electron. In our tests an imbalance of under 0.2 electron followed the gradient poorly."]}, "run_times": {"this_property": ["r²SCAN single point with electric field gradients (9 atoms, 7×7×7 k-mesh): 11 s on 4 vCPUs (AMD EPYC).", "r²SCAN single point (9 atoms, 7×7×7 k-mesh): 15 s on 4 vCPUs (AMD EPYC).", "Together these used 1.7 vCPU-minutes."]}}